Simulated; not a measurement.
{"formula": "TiV14Mo", "space_group": "Cmmm", "property": "Bader charges", "method": {"name": "r²SCAN, with Bader's analysis of the density", "program": "our DFT code", "known_error": "In our tests on over 100 crystals, our DFT code's and VASP's mean charges of an element differed by 0.01 e in the median, and by about 0.3 e at most, in perchlorates, where our DFT code's match a calculation with all the electrons."}, "notes": ["Sites are numbered by element in the order of the structure's list, and are given only where an element's atoms differ by 0.05 e or more.", "A Bader charge is not an oxidation state: in a salt it's usually smaller, and in an alloy it also counts how the atoms share the space.", "Our own script averages the atoms' charges, and gives any maximum of the density on a bond between two like atoms of a non-metal or metalloid to those atoms.", "Electrons between the atoms, as in an electride, count as an atom's unless the density has a maximum there.", "The remaining notes are on the crystal's structure and ground state.", "r²SCAN can give a metal moments that are too large, or that the real one lacks, and can choose the wrong order."], "caution": "The crystal's structure or ground state is in some doubt; see the notes after the results.", "values": {"mean_charges_e": {"Ti": 0.87, "V": 0.03, "Mo": -1.28}, "charges_of_unlike_sites_e": {"V1": 0.01, "V2": 0.05, "V3": 0.06, "V4": 0.01, "V5": 0.0, "V6": 0.04}, "mean_basin_volumes_Å3": {"Ti": 11.2, "V": 13.6, "Mo": 20.5}}, "structure": {"cell": {"a": 6.058, "b": 8.547, "c": 8.558}, "sites": [["Ti", "2a", 0, 0, 0], ["V", "2c", 0.5, 0, 0.5], ["V", "2d", 0, 0, 0.5], ["V", "4e", 0.25, 0.25, 0], ["V", "4f", 0.25, 0.25, 0.5], ["V", "8n", 0, 0.2448, 0.2574], ["V", "8o", 0.2558, 0, 0.256], ["Mo", "2b", 0.5, 0, 0]], "relaxed_in": "r²SCAN", "starting_structure": "a calculated one from the Alexandria database"}, "ground_state": {"method": "r²SCAN", "program": "our DFT code", "energy_above_hull_meV_per_atom": 29, "magnetic_order": "antiferromagnetic"}, "notes_on_the_results": {"notes": ["The remaining notes are on the crystal's structure and ground state.", "In its magnetic order, a distortion shifts atoms by up to 0.02 Å, which is averaged out in the structure that is given."]}, "run_times": {"this_property": ["Our DFT code, r²SCAN single point with Bader charges (32 atoms, 480 k-points, spin-polarised): 41 min on 16 vCPUs (AMD EPYC)."]}}